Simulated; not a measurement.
{"formula": "La3Hg2", "space_group": "I4/mmm", "property": "electric field gradients and quadrupole couplings", "method": {"name": "r²SCAN", "program": "dft", "known_error": "These runs use the DFT code's usual PAW data, as the ground state did."}, "notes": ["The gradients are for atoms at rest. Vzz is the tensor's principal value of largest size. A coupling is the size of eQVzz/h, for the isotope's tabulated quadrupole moment Q (Stone, IAEA, INDC(NDS)-0833, 2021). A site's number counts its element's sites in the structure's order.", "Spin–orbit coupling is left out, which can move the gradients at and beside Hg. In our tests it moved some heavy elements' by next to nothing, and Bi's in Bi₂Se₃ by over half.", "We haven't compared a gradient at Hg with measurement, so the known error doesn't cover it.", "The gradients are those of the magnetic state, whose order, uneven filling of the orbitals or slight distortion can give a site a gradient or an asymmetry that the structure's symmetry forbids. Where it makes a site's atoms differ, the largest is given. An NQR line leaves out the hyperfine field of that order, which would split it.", "The remaining notes are on the crystal's structure and ground state.", "r²SCAN can give a metal moments that are too large, or that the real one lacks, and can choose the wrong order."], "caution": "Some of these results are doubtful; see the notes after them.", "structure": {"cell": {"a": 3.918, "c": 20.48}, "sites": [["La", "2a", 0, 0, 0], ["La", "4e", 0, 0, 0.1866], ["Hg", "4e", 0, 0, 0.402]], "relaxed_in": "r²SCAN", "starting_structure": "a calculated one from the Alexandria database"}, "values": {"sites": {"La1": {"Vzz_1e21_V_per_m2": 2.79, "asymmetry": 0.0, "isotope": "139La", "quadrupole_coupling_size_MHz": 13.9, "highest_NQR_line_MHz": 2.98}, "La2": {"Vzz_1e21_V_per_m2": 3.45, "asymmetry": 0.0, "isotope": "139La", "quadrupole_coupling_size_MHz": 17.2, "highest_NQR_line_MHz": 3.68}, "Hg": {"Vzz_1e21_V_per_m2": -6.44, "asymmetry": 0.0, "Vzz_axis": "along c", "isotope": "201Hg", "quadrupole_coupling_size_MHz": 60.2, "highest_NQR_line_MHz": 30.1}}}, "ground_state": {"method": "r²SCAN", "program": "dft", "energy_above_hull_meV_per_atom": 18, "magnetic_order": "ferromagnetic", "kind_of_order_is_decided_in_this_method": false}, "notes_on_the_results": {"notes": ["At La1 and La2, a coarser mesh of k-points may change the gradient by up to a quarter, or by 0.04 × 10²¹ V/m² where it is small.", "The remaining notes are on the crystal's structure and ground state.", "The magnetic order is undecided, since the lowest states are too close to rank with confidence."]}, "run_times": {"this_property": ["r²SCAN single point with electric field gradients (5 atoms, 2,700 k-points, spin-polarised): 6.9 min on 4 vCPUs (Intel Xeon).", "r²SCAN single point with electric field gradients on a coarser k-mesh as a check (5 atoms, 1,152 k-points, spin-polarised): 2.0 min on 4 vCPUs (Intel Xeon).", "Together these used 36 vCPU-minutes."]}}